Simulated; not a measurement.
{"formula": "Y2MgZn2", "space_group": "Cmmm", "property": "Bader charges", "method": {"name": "r²SCAN, with Bader's analysis of the density", "program": "our DFT code", "known_error": "In our tests on over 100 crystals, our DFT code's and VASP's mean charges of an element differed by 0.01 e in the median, and by about 0.3 e at most, in perchlorates, where our DFT code's match a calculation with all the electrons."}, "notes": ["A Bader charge is not an oxidation state: in a salt it's usually smaller, and in an alloy it also counts how the atoms share the space.", "Our own script averages the atoms' charges, and gives any maximum of the density on a bond between two like atoms of a non-metal or metalloid to those atoms.", "Electrons between the atoms, as in an electride, count as an atom's unless the density has a maximum there."], "values": {"mean_charges_e": {"Y": 1.41, "Mg": 0.09, "Zn": -1.46}, "mean_basin_volumes_Å3": {"Y": 19.4, "Mg": 22.7, "Zn": 27.3}}, "structure": {"cell": {"a": 4.399, "b": 14.374, "c": 3.674}, "sites": [["Y", "4i", 0, 0.1301, 0], ["Mg", "2c", 0.5, 0, 0.5], ["Zn", "4j", 0, 0.2979, 0.5]], "relaxed_in": "r²SCAN", "starting_structure": "a calculated one from the Alexandria database"}, "ground_state": {"method": "r²SCAN", "program": "our DFT code", "energy_above_hull_meV_per_atom": 30, "magnetic_order": "none"}, "notes_on_the_results": {"notes": ["The remaining notes are on the crystal's structure and ground state.", "Another structure of this formula, one from Alexandria in space group P4/mbm, lies 25 meV per atom below the crystal."]}, "run_times": {"this_property": ["Our DFT code, r²SCAN single point with Bader charges (5 atoms, 792 k-points): 26 s on 4 vCPUs (Intel Xeon)."]}}